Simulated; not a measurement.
{"material": "HfO2 with Ca on 6.25% of the cation sites and compensating vacancies on 3.12% of the O sites, as a (111) film at 0% biaxial strain", "series": ["HfO2 with n Ca on cation sites and n anion vacancies, in a cell of 32 formula units, as a (111) film at 0% strain: the number n changes", "Fluorite oxides with 2 Ca on cation sites and 2 anion vacancies, in a cell of 32 formula units, as a (111) film at 0% strain: the host changes", "HfO2 with 2 X on cation sites and 2 anion vacancies, in a cell of 32 formula units, as a (111) film at 0% strain: the element X changes", "HfO2 with 2 Ca on cation sites and 2 anion vacancies, in a cell of 32 formula units, as a (111) film: the strain changes"], "method": "Plane-wave PAW DFT in our DFT code, with static nuclei, in a neutral periodic cell of 32 formula units, Hf30Ca2O62. Structures were searched with the learned potential PET-MAD, which also proposed the steps, and relaxed on r²SCAN+rVV10's forces at the k-point (¼, ¼, ¼). Values in r²SCAN, PBEsol and LDA are each relaxed again in that functional, on its own lattice, and HSE06's are single points on the r²SCAN+rVV10 structures. Energies, gaps and charges are taken on four k-points that include Γ, after a search for lower electronic states, which also tries spin in the main method, and in the others if the gap is narrow. A gap is between the last filled and the first empty level there, a defect's included. The smooth cutoff is centred at 570 eV, or 510 eV in HSE06. The film is a bulk cell with no surfaces, whose plane is held at this strain from the same composition's stress-free polar phase (positive is tensile). It can stretch and shear out of that plane. The polar phase's long axis is a, its polar and spacer layers alternate along b, and its polar axis is c. Space groups are those of the pure oxides. Each phase was tested for a plateau by relaxing its atoms further, towards 0.001 eV/Å, and then its cell if they moved, and any fall of over 0.5 meV per formula unit was kept. The cations are in one fixed quasi-random arrangement. Coordinations are Hoppe's effective ones, with their weighted bond lengths. PET-MAD tried each compensating vacancy or guest anion on each site in turn, separately in each stress-free phase. With several such vacancies that reaches only a few of their arrangements, so a phase's lowest one may lie several to tens of meV per formula unit under the one that is given. The search for the tetragonal phase leans against forms in which Hf and Zr lose their eighth bond, and of two searches for a sevenfold phase, one that keeps it whole is preferred to one that half collapses. Each rival phase is clamped to the same plane, in the lowest of the orientations that fit it best. The polar phase has the film's named orientation, and is listed again in its own lowest one, which is the fair match for its rivals. Lattices are in the first one's axes. The orientations that are tried follow the pure phase's shape and symmetry, so with dopants or vacancies an untried one can lie lower. The other methods keep the main one's orientations, which needn't be their lowest, as the functionals differ in how far they favour a denser one. A phase that wasn't found may last in an orientation that fits less well. Two cells' levels are lined up by the mean electrostatic potential at their O atoms. There is no vibrational, surface or interface energy.", "known_errors": ["The checks against measurements give mean differences, for r²SCAN+rVV10 unless another method is named. Our marks were set beforehand. A value's is in brackets, and changes between compositions or stresses have to be within 50% of their size, with 80% going the right way.", "The polar phase's lattice constants, against measured ones of HfO2 with Ce, Y or Zr and of ZrO2: 0.6% off on 16 values (mark 1%). This met our marks.", "The HSE06 gap, against a film of Hf0.5Zr0.5O2: 6% too high on 1 value (mark 10%). This met our marks.", "The tetragonal phase's energy over the monoclinic's at 0 K, against the heats of that change in hot HfO2 and ZrO2: 28% too high on 2 values (mark 30%); the change is 98% off. This missed our marks.", "Whether the dopants with which one lab found a high remanent polarisation (Y, La, Sr, Ba, Nd, Sm and Er) favour polar over monoclinic HfO2, at 6.25%, more than those with a low one (Al, Ga, In, Mg, Co and Ni): 42 of 42 pairs go the right way. This met our marks. The order within either group wasn't tested.", "Which way HfO2's phases move with more Y, Sr, Ba, Mg or Ce, against experiment: 5 of 6 go the right way. This met our marks. The wrong one is Mg's.", "Other dopants weren't checked, nor the effects of vacancies or strain.", "VASP's r²SCAN+rVV10 differs by 6% on 23 energies (of 36 meV per formula unit on average).", "In undoped crystals, on 33 energies (of 47 meV per formula unit on average), the differences from the RPA are 6% for r²SCAN+rVV10, 33% for r²SCAN, 13% for PBEsol, 35% for LDA and 50% for HSE06.", "A doped cell's stress-free phases are searched twice, the second time harder. So a lower form may remain.", "Another quasi-random arrangement of the dopants changed 84 energies between phases by 24% on average, and 28 meV per formula unit at most."], "doubts": ["Some of these results are doubtful; see the notes after them."], "energy_over_the_polar_phase_meV_per_formula_unit": {"antipolar orthorhombic (Pbca)": {"r²SCAN+rVV10": -20.0, "r²SCAN": -16.6, "PBEsol": -16.8, "LDA": -18.4, "HSE06": -15.0, "methods_agree_on_the_sign": "yes"}, "tetragonal (P4₂/nmc)": {"r²SCAN+rVV10": -11.5, "r²SCAN": -8.7, "PBEsol": -10.9, "LDA": -16.0, "HSE06": -15.3, "methods_agree_on_the_sign": "yes"}, "best-oriented polar": {"r²SCAN+rVV10": 0.0, "r²SCAN": 0.0, "PBEsol": 0.0, "LDA": 0.0, "HSE06": 0.0, "methods_agree_on_the_sign": "too close to tell"}}, "lowest_of_these": {"r²SCAN+rVV10": "antipolar", "r²SCAN": "antipolar", "PBEsol": "antipolar", "LDA": "antipolar", "HSE06": "tetragonal or antipolar (within 2 meV)"}, "changes": {"from": "HfO2 with Ca on 6.25% of the cation sites and compensating vacancies on 3.12% of the O sites, stress-free", "the antipolar orthorhombic (Pbca) phase's energy over that of the polar phase in the film's named orientation, in meV per formula unit": {"r²SCAN+rVV10": 0.6, "r²SCAN": 0.6, "PBEsol": 0.5, "LDA": 0.5, "HSE06": -0.5, "methods_agree_on_the_sign": "too close to tell"}, "the tetragonal (P4₂/nmc) phase's energy over that of the polar phase in the film's named orientation, in meV per formula unit": {"r²SCAN+rVV10": -1.4, "r²SCAN": -1.7, "PBEsol": -1.0, "LDA": 0.2, "HSE06": -4.0, "methods_agree_on_the_sign": "too close to tell", "note": "In the other case the tetragonal cell has lost many of its eighth bonds."}, "the polar phase's gap, in eV": {"r²SCAN+rVV10": 0.0, "r²SCAN": 0.0, "PBEsol": 0.01, "LDA": 0.0, "HSE06": 0.01, "methods_agree_on_the_sign": "too close to tell"}, "the polar phase's last filled and first empty levels, in eV": {"HSE06": [0.0, 0.0]}}, "phases": {"polar orthorhombic (Pca2₁)": {"search": "PET-MAD relaxed 17 starts, of which 17 kept this phase, and r²SCAN+rVV10 refined 1.", "r²SCAN+rVV10": {"a_b_c_A": [5.238, 5.023, 5.088], "volume_per_cation_site_A3": 33.47, "by_element": {"Ca": {"coordination": 5.9, "bond_A": 2.303, "bader_charge_e": 1.58}, "Hf": {"coordination": 6.6, "bond_A": 2.124, "bader_charge_e": 2.72}, "O": {"coordination": 3.4, "bond_A": 2.129, "bader_charge_e": -1.37}}, "mean_anion_shifts_from_fluorite_A": {"tetragonal_along_a": 0.335, "polar_along_c": 0.266, "antipolar_along_c": 0.269}, "mean_stress_in_the_plane_GPa": 0.2, "rms_shift_from_the_pure_phase_A": 0.12}, "r²SCAN": {"a_b_c_A": [5.253, 5.036, 5.104]}, "PBEsol": {"a_b_c_A": [5.234, 5.023, 5.087]}, "LDA": {"a_b_c_A": [5.186, 4.982, 5.042]}, "gap_eV": {"r²SCAN+rVV10": 4.0, "r²SCAN": 4.09, "PBEsol": 3.6, "LDA": 3.55, "HSE06": 5.16}, "lowest_sites_found": [{"what": "anion vacancy", "bonded_sites": ["Ca", "Hf", "Hf"], "nearest_dopant_A": 2.0, "nearest_vacancy_A": 6.9}, {"what": "anion vacancy", "bonded_sites": ["Ca", "Hf", "Hf"], "nearest_dopant_A": 2.0, "nearest_vacancy_A": 6.9}]}, "monoclinic (P2₁/c)": {"search": "PET-MAD relaxed 2 starts, of which 0 kept this phase, and r²SCAN+rVV10 refined 1.", "not_found": "In r²SCAN+rVV10 it distorted past our own limits for counting it as that phase. It ended 0.34 Å rms from the pure monoclinic phase, with 4 atoms over 0.7 Å from its sites, and 43% of the way to the polar phase. That end lies at +26.8 meV per formula unit from the polar phase."}, "antipolar orthorhombic (Pbca)": {"search": "PET-MAD relaxed 21 starts, of which 21 kept this phase, and r²SCAN+rVV10 refined 3.", "r²SCAN+rVV10": {"a_b_c_A": [5.24, 5.001, 5.089], "angles_deg": [90.2, 90.0, 90.2], "volume_per_cation_site_A3": 33.34, "by_element": {"Ca": {"coordination": 5.8, "bond_A": 2.31, "bader_charge_e": 1.59}, "Hf": {"coordination": 6.6, "bond_A": 2.128, "bader_charge_e": 2.72}, "O": {"coordination": 3.4, "bond_A": 2.132, "bader_charge_e": -1.37}}, "mean_stress_in_the_plane_GPa": 1.0}, "r²SCAN": {"a_b_c_A": [5.253, 5.015, 5.104], "angles_deg": [90.2, 90.0, 90.3]}, "PBEsol": {"a_b_c_A": [5.238, 5.0, 5.087], "angles_deg": [90.2, 90.0, 90.2]}, "LDA": {"a_b_c_A": [5.194, 4.958, 5.042], "angles_deg": [90.2, 89.9, 90.2]}, "gap_eV": {"r²SCAN+rVV10": 4.15, "r²SCAN": 4.23, "PBEsol": 3.73, "LDA": 3.68, "HSE06": 5.29}, "last_filled_and_first_empty_levels'_shifts_from_the_polar_phase_eV": {"HSE06": [-0.08, 0.05]}, "lowest_sites_found": [{"what": "anion vacancy", "bonded_sites": ["Ca", "Hf", "Hf"], "nearest_dopant_A": 2.0, "nearest_vacancy_A": 6.5}, {"what": "anion vacancy", "bonded_sites": ["Ca", "Hf", "Hf"], "nearest_dopant_A": 2.0, "nearest_vacancy_A": 6.5}]}, "tetragonal (P4₂/nmc)": {"search": "PET-MAD relaxed 27 starts, of which 27 kept this phase, and r²SCAN+rVV10 refined 4.", "r²SCAN+rVV10": {"a_b_c_A": [5.116, 5.092, 5.146], "angles_deg": [88.5, 90.7, 90.7], "volume_per_cation_site_A3": 33.5, "by_element": {"Ca": {"coordination": 6.9, "bond_A": 2.385, "bader_charge_e": 1.6}, "Hf": {"coordination": 6.7, "bond_A": 2.135, "bader_charge_e": 2.73}, "O": {"coordination": 3.4, "bond_A": 2.143, "bader_charge_e": -1.37}}, "mean_stress_in_the_plane_GPa": 2.4, "rms_shift_from_the_pure_phase_A": 0.4, "share_of_Hf_and_Zr_with_eight_bonds_of_those_that_vacancies_allow": 0.31}, "r²SCAN": {"a_b_c_A": [5.131, 5.105, 5.163], "angles_deg": [88.5, 90.7, 90.7]}, "PBEsol": {"a_b_c_A": [5.114, 5.09, 5.144], "angles_deg": [88.5, 90.7, 90.6]}, "LDA": {"a_b_c_A": [5.066, 5.046, 5.095], "angles_deg": [88.6, 90.8, 90.7]}, "gap_eV": {"r²SCAN+rVV10": 4.65, "r²SCAN": 4.67, "PBEsol": 4.1, "LDA": 4.1, "HSE06": 5.81}, "last_filled_and_first_empty_levels'_shifts_from_the_polar_phase_eV": {"HSE06": [-0.02, 0.63]}, "lowest_sites_found": [{"what": "anion vacancy", "bonded_sites": ["Ca", "Hf", "Hf", "Hf"], "nearest_dopant_A": 2.1, "nearest_vacancy_A": 3.3}, {"what": "anion vacancy", "bonded_sites": ["Ca", "Hf", "Hf", "Hf"], "nearest_dopant_A": 2.1, "nearest_vacancy_A": 3.3}]}, "best-oriented polar": {"search": "PET-MAD relaxed 22 starts, of which 22 kept this phase, and r²SCAN+rVV10 refined 3.", "r²SCAN+rVV10": {"a_b_c_A": [5.238, 5.023, 5.088], "volume_per_cation_site_A3": 33.47, "by_element": {"Ca": {"coordination": 5.9, "bond_A": 2.303, "bader_charge_e": 1.58}, "Hf": {"coordination": 6.6, "bond_A": 2.124, "bader_charge_e": 2.72}, "O": {"coordination": 3.4, "bond_A": 2.129, "bader_charge_e": -1.37}}, "mean_stress_in_the_plane_GPa": 0.2}, "r²SCAN": {"a_b_c_A": [5.253, 5.036, 5.104]}, "PBEsol": {"a_b_c_A": [5.234, 5.023, 5.087]}, "LDA": {"a_b_c_A": [5.186, 4.982, 5.042]}, "gap_eV": {"r²SCAN+rVV10": 4.0, "r²SCAN": 4.09, "PBEsol": 3.6, "LDA": 3.55, "HSE06": 5.16}, "last_filled_and_first_empty_levels'_shifts_from_the_polar_phase_eV": {"HSE06": [0.0, 0.0]}}, "non-polar orthorhombic (Pbcn)": {"not_found": "It wasn't found without stress, so it wasn't tried as a film."}}, "r²SCAN+rVV10_structure_of_the_polar_phase": {"cell_A": [[10.476, 0.002, 0.008], [-0.006, 10.047, 0.008], [-0.006, 0.002, 10.177]], "fractional_positions": {"Ca": "0.0121 0.0058 0.0090; 0.2379 0.5093 0.2535", "Hf": "0.0175 0.0102 0.4961; 0.9843 0.2453 0.2483; 0.9816 0.2424 0.7504; 0.0166 0.5137 0.0050; 0.0200 0.5068 0.4970; 0.9876 0.7411 0.2523; 0.9903 0.7319 0.7326; 0.2333 0.0143 0.2539; 0.2297 0.0048 0.7475; 0.2576 0.2322 0.9819; 0.2656 0.2400 0.5032; 0.2330 0.5071 0.7501; 0.2656 0.7442 0.9989; 0.2683 0.7429 0.4976; 0.5163 0.0115 0.0028; 0.5185 0.0073 0.5022; 0.5009 0.2356 0.2607; 0.4845 0.2409 0.7503; 0.5083 0.5082 0.9974; 0.5139 0.5132 0.4978; 0.4809 0.7434 0.2500; 0.4820 0.7426 0.7494; 0.7430 0.0097 0.2463; 0.7357 0.0110 0.7485; 0.7673 0.2438 0.9999; 0.7696 0.2425 0.5011; 0.7326 0.5093 0.2535; 0.7316 0.5095 0.7523; 0.7480 0.7362 0.0092; 0.7659 0.7432 0.5014", "O": "0.1441 0.1572 0.1295; 0.1186 0.1516 0.3756; 0.1311 0.1433 0.6229; 0.1221 0.1528 0.8661; 0.0612 0.4101 0.1734; 0.1798 0.4070 0.4482; 0.0639 0.4135 0.6855; 0.1869 0.4147 0.9387; 0.1208 0.6652 0.1161; 0.1162 0.6513 0.3791; 0.1349 0.6443 0.6222; 0.1122 0.6427 0.8688; 0.0699 0.9169 0.2115; 0.1904 0.9189 0.4403; 0.0632 0.9088 0.6790; 0.1795 0.9002 0.9164; 0.3870 0.1372 0.1245; 0.3731 0.1088 0.3744; 0.3857 0.1062 0.6247; 0.3672 0.0982 0.8735; 0.4249 0.3476 0.4173; 0.3161 0.3368 0.6845; 0.4278 0.3402 0.9291; 0.3864 0.6159 0.1190; 0.3759 0.6159 0.3797; 0.3819 0.6037 0.6261; 0.3631 0.6083 0.8728; 0.3236 0.8556 0.1706; 0.4335 0.8474 0.4254; 0.3192 0.8401 0.6769; 0.4390 0.8431 0.9272; 0.6371 0.1432 0.1271; 0.6245 0.1414 0.3779; 0.6339 0.1474 0.6263; 0.6135 0.1445 0.8780; 0.5469 0.4092 0.1775; 0.6754 0.4054 0.4258; 0.5664 0.4114 0.6808; 0.6818 0.4150 0.9309; 0.6284 0.6402 0.1294; 0.6183 0.6478 0.3764; 0.6334 0.6446 0.6267; 0.6112 0.6444 0.8765; 0.5759 0.9075 0.1750; 0.6863 0.9091 0.4262; 0.5697 0.9089 0.6772; 0.6944 0.9115 0.9289; 0.8789 0.1192 0.1299; 0.8698 0.1049 0.3764; 0.8838 0.1068 0.6231; 0.8607 0.1148 0.8699; 0.8092 0.3448 0.1803; 0.9292 0.3434 0.4265; 0.8145 0.3438 0.6769; 0.9277 0.3527 0.9237; 0.8747 0.6051 0.1248; 0.8646 0.6069 0.3740; 0.8827 0.6015 0.6238; 0.8669 0.6432 0.8772; 0.8317 0.8503 0.1578; 0.9326 0.8387 0.4352; 0.8207 0.8413 0.6841"}}, "notes_on_the_results": {"doubts": ["The cell that is listed as tetragonal is so only on average. It has distorted with the cell's own period, and only 31% of the Hf and Zr that could have eight bonds keep them. An undistorted tetragonal phase would lie higher."]}, "run_times": ["one phase's search with PET-MAD, and its r²SCAN+rVV10 relaxations in our DFT code, 5 runs (94 atoms): 1,249 to 2,254 s each on 4 vCPUs (AMD EPYC).", "one phase's search with PET-MAD, and its r²SCAN+rVV10 relaxations in our DFT code, 5 runs (94 atoms): 1,727 to 3,392 s each on 8 vCPUs (AMD EPYC).", "tighter r²SCAN+rVV10 relaxations of the phases in our DFT code, 5 runs (94 atoms): 61 to 160 s each on 8 vCPUs (AMD EPYC 9755, Intel Xeon).", "one phase's r²SCAN+rVV10 relaxations in our DFT code as a clamped film, with starts and steps from PET-MAD, 5 runs (94 atoms): 157 to 652 s each on 8 vCPUs (AMD EPYC, AMD EPYC 9755, Intel Xeon).", "r²SCAN+rVV10 single points in our DFT code, with a search for lower electronic states and Bader charges (94 atoms): 2,309 s on 8 vCPUs (AMD EPYC 9755).", "the phases, bands and saddle relaxed again in r²SCAN, in our DFT code, with steps from PET-MAD (94 atoms): 2,075 s on 8 vCPUs (AMD EPYC 9755).", "tighter r²SCAN relaxations of the phases in our DFT code (94 atoms): 326 s on 8 vCPUs (AMD EPYC 9755).", "r²SCAN single points in our DFT code, with a search for lower electronic states (94 atoms): 896 s on 8 vCPUs (AMD EPYC 9755).", "the phases, bands and saddle relaxed again in PBEsol, in our DFT code, with steps from PET-MAD (94 atoms): 1,816 s on 8 vCPUs (AMD EPYC 9755).", "tighter PBEsol relaxations of the phases in our DFT code (94 atoms): 249 s on 8 vCPUs (AMD EPYC 9755).", "PBEsol single points in our DFT code, with a search for lower electronic states (94 atoms): 211 s on 8 vCPUs (AMD EPYC 9755).", "the phases, bands and saddle relaxed again in LDA, in our DFT code, with steps from PET-MAD (94 atoms): 2,052 s on 8 vCPUs (AMD EPYC 9755).", "tighter LDA relaxations of the phases in our DFT code (94 atoms): 178 s on 8 vCPUs (AMD EPYC 9755).", "LDA single points in our DFT code, with a search for lower electronic states (94 atoms): 245 s on 8 vCPUs (AMD EPYC 9755).", "HSE06 single points in our DFT code, with a search for lower electronic states (94 atoms): 70 s on one H100."]}